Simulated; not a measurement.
{"case": "Ga in place of Si at the interface of C49-TiSi₂(010) on Si(001)", "method": "The results below are calculated by density functional theory, and not measured. Each follows the name of its functional. The learned potential PET-MAD relaxed 262 starting structures. From its lowest and displacements of the best, r²SCAN in our DFT code (PAW, 500 eV, Gaussian smearing of 0.1 eV) relaxed 30 to 0.02 eV/Å on a shifted 3×3 k-mesh, and gave the listed sites' values on 6×6. The slab has a dipole correction. Its two ends are held, at the distance that PET-MAD's relaxation or else the clean cell gave, unless r²SCAN's stress across it was over 0.3 GPa and so reset that. HSE06, also in our DFT code, ran on the whole cell at r²SCAN's structures. Its value is its difference from r²SCAN on 4×4, added to r²SCAN's. Taking that on 3×3 instead moves the energies and shifts that are given by up to 0.02 eV. For 5 of HSE06's sites our DFT code warned that a state with a gap or unpaired electrons might lie lower, which wasn't pursued. Band edges are the bulk crystal's in the same functional, placed in the cell by the potential at its atoms. For the lower density, only each region's lowest site, and any undistorted rival of a distorted one, were relaxed again by r²SCAN in a wider cell, with spin where they had it and values on 3×3. The meshes leave a change of under about 0.03 eV between the densities unresolved. A site has spin only where a moment is given. Nothing has spin–orbit coupling.", "check_against_measurements": "This method failed its check against measurements: r²SCAN missed 14 segregation and partition energies at silicides and germanides by 0.46 eV (root mean square), against 0.28 eV for guessing zero, though nearly all of those rest on one study each and about half weren't at equilibrium. Its shifts at the lowest site missed 22 measured changes in the effective barrier, mostly at unknown densities of dopant, by 0.26 eV, against 0.29 eV for guessing no change, and had the right sign for only 11 of the 15 that were 0.1 eV or more. No measurement tested the segregation energy from the semiconductor's interior, which site is lowest, the barriers themselves, or any value in HSE06 or at the lower density.", "numerical_checks": "In 24 cases at contacts, r²SCAN single points in VASP came within 0.08 eV of our DFT code's for one segregation energy each and any shift, and a finer k-mesh moved those by up to 0.04 eV. A longer search found no lower site for that energy but for a form of Se in Si that only a dense sheet can take. A slab thinner by a fifth moved four dopants' energies at one contact by up to 0.07 eV from the semiconductor's interior and 0.13 eV from the metal's.", "limits": "This is one ordered interface at 0 K, with one dopant atom in each cell. It has no steps, dislocations, vacancies, clusters or second phases, which can dominate a real sample, and nothing tests whether so much of the dopant would dissolve.", "interface": "Calculated figures here are r²SCAN's, unless another method is named. C49-TiSi₂ (space group Cmcm, with a = 3.53, b = 13.52 and c = 3.57 Å before straining) is laid with its (010) face on Si(001), and its [0 0 1] direction along the semiconductor's [1 3 0]. The semiconductor has r²SCAN's own lattice, and the contact is strained to fit it, by −3.4% along that direction and −2.4% across it. That leaves it under a mean compression of 8.3 GPa, which a relaxed film lacks. That stress raises a dopant's energy inside the contact by about 0.26 eV for each 5 Å³ that it adds, and does the opposite for one that shrinks the crystal. This orientation was picked because it fits a small cell, and needn't be the one in which a real film grows. The Si ends in a plane of 4 Si, with 1 bond between those atoms. The next plane has 5 Si, and the one over it 5 Ti. The bonds from the semiconductor to the contact, up to 1.2 times the sum of the covalent radii, are 6 Si–Si of 2.36 to 2.56 Å and 4 Si–Ti of 2.67 to 2.79 Å. The slab has 29 Å of the semiconductor under 17 Å of the contact. The contact's far face is held on the strained crystal's sites, and is bare. Hydrogen closes every bond of the semiconductor's far face. The learned potential PET-MAD searched over where each crystal ends and how the two lie, with single atoms of Ti and Si added or removed, and r²SCAN relaxed 10 of its lowest structures. The lowest of those was taken. Short anneals with that potential then found no lower arrangement of the same atoms, and in r²SCAN another is only 0.10 eV higher. The search may have missed a lower structure, and kept only abrupt ones, so any mixing or further reaction of the two crystals is left out. The structure wasn't compared with a measured one.", "definitions": "The segregation energy is that of the cell with Ga on the lowest site found at the interface, less that with it on the lowest found in one side's interior, both in place of Si. It is negative where the dopant prefers the interface, which reaches from about 3.9 Å under the boundary to 4.7 Å over it. The boundary is the height at which Si, below, meets C49-TiSi₂. The energies in sites count from that lowest site at the interface. Every cell is neutral and has one dopant, so in an interior too the dopants form a sheet. Its carriers can pass to the other side, 1 to 2 nm away, so that reference isn't a bulk crystal's at a set Fermi level. The shift is the doped cell's barrier for electrons less the clean cell's, from the electrostatic potential at the deep atoms of each side, so that it includes any band bending in the first 1 to 2 nm. The barrier for holes changes by as much the other way. A barrier lies between the Fermi level and a band edge of bulk Si, and is negative where the Fermi level is in that band. Ga was also tried in place of Ti or as an interstitial, with DFT only where the potential put that near the lowest. Sites that replace different atoms are compared at the chemical potentials that the crystals Si and TiSi₂ set.", "warnings": ["Some of these results are doubtful; see the notes after them."], "dopant_density_in_1e14_per_cm2": 1.69, "segregation_energy_eV": {"from the interior of Si": {"r2SCAN": -0.94, "HSE06": -1.17}, "from the interior of C49-TiSi₂": {"r2SCAN": -0.36, "HSE06": -0.42}}, "electron_barrier_shift_eV": {"r2SCAN": 0.17, "HSE06": 0.22}, "lowest_site_at_the_interface": {"relaxed_in": "r2SCAN", "place": "the first atomic layer of Si", "sort": "in place of Si", "height_over_the_boundary_A": -0.9, "neighbours": "4 Si at 2.39 to 2.57 Å and 1 Ti at 2.81 Å", "replaces_atom": 87}, "partition_energy_eV": {"inside C49-TiSi₂ less inside Si": {"r2SCAN": -0.58, "HSE06": -0.75}}, "barriers_eV": {"r2SCAN": {"clean": {"for electrons": 0.4, "for holes": 0.38}, "doped": {"for electrons": 0.57, "for holes": 0.21}}, "HSE06": {"clean": {"for electrons": 0.53, "for holes": 0.62}, "doped": {"for electrons": 0.75, "for holes": 0.4}}}, "at_a_lower_density_in_r2SCAN": {"dopant_density_in_1e14_per_cm2": 0.84, "segregation_energy_eV": {"from the interior of Si": -0.9, "from the interior of C49-TiSi₂": -0.33}, "electron_barrier_shift_eV": 0.08, "neighbours_at_the_interface": "4 Si at 2.39 to 2.57 Å and 1 Ti at 2.81 Å"}, "sites": [{"relaxed_in": "r2SCAN", "place": "the interior of Si", "sort": "in place of Si", "height_over_the_boundary_A": -15.8, "neighbours": "4 Si at 2.38 Å", "replaces_atom": 61, "counts_as_the_interface": false, "energy_eV": {"r2SCAN": 0.94, "HSE06": 1.17}, "raises_the_upper_ends_levels_against_the_lowers_by_eV": {"r2SCAN": -0.41}}, {"relaxed_in": "r2SCAN", "place": "the sixth atomic layer of Si", "sort": "in place of Si", "height_over_the_boundary_A": -7.6, "neighbours": "4 Si at 2.37 to 2.38 Å", "replaces_atom": 49, "counts_as_the_interface": false, "energy_eV": {"r2SCAN": 0.85}, "raises_the_upper_ends_levels_against_the_lowers_by_eV": {"r2SCAN": -0.37}}, {"relaxed_in": "r2SCAN", "place": "the third atomic layer of Si", "sort": "in place of Si", "height_over_the_boundary_A": -3.5, "neighbours": "4 Si at 2.38 to 2.41 Å", "replaces_atom": 91, "counts_as_the_interface": true, "energy_eV": {"r2SCAN": 0.49, "HSE06": 0.57}, "electron_barrier_shift_eV": {"r2SCAN": 0.4, "HSE06": 0.59}}, {"relaxed_in": "r2SCAN", "place": "the first atomic layer of Si", "sort": "in place of Si", "height_over_the_boundary_A": -0.9, "neighbours": "4 Si at 2.39 to 2.57 Å and 1 Ti at 2.81 Å", "replaces_atom": 87, "counts_as_the_interface": true, "energy_eV": {"r2SCAN": 0.0, "HSE06": 0.0}, "electron_barrier_shift_eV": {"r2SCAN": 0.17, "HSE06": 0.22}}, {"relaxed_in": "r2SCAN", "place": "the first atomic layer of Si", "sort": "in place of Si", "height_over_the_boundary_A": -0.8, "neighbours": "4 Si at 2.38 to 2.57 Å and 1 Ti at 2.71 Å", "replaces_atom": 81, "counts_as_the_interface": true, "energy_eV": {"r2SCAN": 0.25}, "electron_barrier_shift_eV": {"r2SCAN": 0.13}}, {"relaxed_in": "r2SCAN", "place": "the first atomic layer of C49-TiSi₂", "sort": "in place of Si", "height_over_the_boundary_A": 0.7, "neighbours": "4 Ti at 2.56 to 2.83 Å and 1 Si at 2.59 Å", "replaces_atom": 94, "counts_as_the_interface": true, "energy_eV": {"r2SCAN": 0.04, "HSE06": 0.11}, "electron_barrier_shift_eV": {"r2SCAN": -0.05, "HSE06": -0.04}}, {"relaxed_in": "r2SCAN", "place": "the first atomic layer of C49-TiSi₂", "sort": "in place of Si", "height_over_the_boundary_A": 0.9, "neighbours": "1 Si at 2.48 Å and 4 Ti at 2.54 to 2.66 Å", "replaces_atom": 82, "counts_as_the_interface": true, "energy_eV": {"r2SCAN": 0.11}, "electron_barrier_shift_eV": {"r2SCAN": 0.02}}, {"relaxed_in": "r2SCAN", "place": "the interior of C49-TiSi₂", "sort": "in place of Si", "height_over_the_boundary_A": 10.6, "neighbours": "4 Si at 2.45 Å and 4 Ti at 2.68 to 2.69 Å", "replaces_atom": 140, "counts_as_the_interface": false, "energy_eV": {"r2SCAN": 0.37}}, {"relaxed_in": "r2SCAN", "place": "the interior of C49-TiSi₂", "sort": "in place of Si", "height_over_the_boundary_A": 10.6, "neighbours": "4 Si at 2.45 Å and 4 Ti at 2.68 to 2.70 Å", "replaces_atom": 139, "counts_as_the_interface": false, "energy_eV": {"r2SCAN": 0.36, "HSE06": 0.42}}], "change_in_an_electrons_potential_energy": {"about": "In r²SCAN, with the dopant on that lowest site: the median over the other atoms in slices of 4 Å, against the deep atoms of Si.", "height_over_the_boundary_A": [-29, -26, -23, -19, -14, -10, -6, -2, 2, 7, 10, 14, 17], "eV": [0.0, 0.0, 0.0, 0.0, 0.0, 0.0, 0.0, 0.03, -0.15, -0.16, -0.16, -0.17, -0.17]}, "structures": {"about": "Cartesian positions in Å, both relaxed in r²SCAN. The doped one has the lowest site at the interface, and began from PET-MAD's relaxed structure. Atoms count from 1.", "cell": [[7.6993, 0.0, 0.0], [0.0, 7.6993, 0.0], [0.0, 0.0, 61.1547]], "boundary_z": 37.22, "held_atoms": [1, 2, 9, 10, 17, 18, 25, 26, 33, 34, 35, 36, 37, 38, 39, 40, 141, 143, 144, 149, 151, 152, 157, 159, 160, 165, 167, 168, 173, 175, 176], "clean": ["Si 3.557 3.854 7.873", "Si 3.905 5.779 9.159", "Si 5.825 1.930 10.520", "Si 5.788 3.855 11.880", "Si 0.014 0.005 13.240", "Si 0.016 1.930 14.601", "Si 1.941 5.780 15.962", "Si 1.941 0.005 17.323", "Si 3.558 0.004 7.873", "Si 3.905 1.929 9.159", "Si 5.825 5.779 10.520", "Si 5.788 0.005 11.880", "Si 0.014 3.855 13.240", "Si 0.016 5.780 14.601", "Si 1.941 1.930 15.962", "Si 1.941 3.856 17.323", "Si 7.406 3.855 7.877", "Si 0.056 5.780 9.162", "Si 1.976 1.930 10.520", "Si 1.939 3.855 11.880", "Si 3.864 0.005 13.241", "Si 3.866 1.930 14.602", "Si 5.791 5.780 15.963", "Si 5.791 0.006 17.325", "Si 7.405 0.005 7.877", "Si 0.055 1.930 9.162", "Si 1.977 5.780 10.520", "Si 1.939 0.005 11.880", "Si 3.864 3.855 13.241", "Si 3.866 5.780 14.602", "Si 5.791 1.930 15.963", "Si 5.791 3.855 17.325", "H 2.084 3.853 7.670", "H 4.124 3.854 6.500", "H 2.085 0.004 7.669", "H 4.125 0.004 6.500", "H 0.270 3.855 6.503", "H 5.932 3.857 7.678", "H 5.931 0.006 7.679", "H 0.269 0.005 6.503", "Si 3.865 3.856 18.685", "Si 3.865 5.781 20.047", "Si 5.790 1.931 21.404", "Si 5.790 3.855 22.765", "Si 0.012 0.007 24.131", "Si 0.013 1.932 25.493", "Si 1.941 5.781 26.832", "Si 1.935 7.697 28.195", "Si 3.852 3.857 29.578", "Si 3.865 0.006 18.685", "Si 3.864 1.931 20.046", "Si 5.791 5.781 21.406", "Si 5.791 0.008 22.765", "Si 0.011 3.855 24.130", "Si 0.007 5.780 25.491", "Si 1.941 1.932 26.847", "Si 1.947 3.865 28.195", "Si 3.840 0.003 29.572", "Si 0.017 3.856 18.685", "Si 0.017 5.780 20.047", "Si 1.941 1.931 21.411", "Si 1.941 3.857 22.774", "Si 3.871 0.007 24.130", "Si 3.869 1.931 25.493", "Si 5.791 5.781 26.871", "Si 5.788 0.012 28.233", "Si 0.042 3.861 29.572", "Si 0.017 0.006 18.685", "Si 0.018 1.931 20.046", "Si 1.941 5.781 21.410", "Si 1.941 0.006 22.774", "Si 3.869 3.856 24.131", "Si 3.875 5.782 25.491", "Si 5.791 1.931 26.862", "Si 5.794 3.851 28.233", "Si 0.031 0.006 29.578", "Si 3.858 5.783 30.941", "Si 5.791 1.932 32.186", "Si 5.746 3.801 33.576", "Si 7.690 7.697 35.047", "Si 0.005 1.911 36.420", "Si 3.450 6.584 38.231", "Si 3.818 1.926 30.931", "Si 5.791 5.782 32.290", "Si 5.836 0.063 33.577", "Si 7.598 3.819 35.003", "Si 7.041 5.776 36.259", "Si 1.941 1.935 37.767", "Si 0.025 5.780 30.941", "Si 1.941 1.932 32.390", "Si 1.907 3.900 33.739", "Si 3.984 0.047 35.004", "Si 3.878 1.955 36.421", "Si 6.501 0.504 38.177", "Si 0.065 1.937 30.931", "Si 1.941 5.782 32.319", "Si 1.975 7.664 33.739", "Si 3.892 3.867 35.048", "Si 4.540 5.789 36.260", "Si 5.080 3.367 38.178", "Ti 1.166 7.320 38.961", "Ti 6.557 0.385 42.940", "Si 1.170 7.319 43.556", "Si 7.329 6.559 40.881", "Si 0.401 1.165 40.927", "Ti 4.208 1.212 38.957", "Ti 1.941 1.936 42.971", "Si 4.256 1.167 43.559", "Si 2.696 0.401 40.921", "Si 3.481 2.706 40.927", "Ti 2.716 4.250 38.961", "Ti 0.389 5.016 42.934", "Si 2.711 4.252 43.556", "Si 1.185 3.470 40.921", "Si 1.941 5.785 40.912", "Ti 7.373 2.658 38.957", "Ti 5.024 3.486 42.940", "Si 7.325 2.704 43.559", "Si 5.790 1.936 40.916", "Si 6.557 4.242 40.883", "Ti 5.791 5.785 38.748", "Ti 3.493 6.555 42.934", "Si 5.790 5.785 43.573", "Si 4.252 5.012 40.881", "Si 5.024 7.328 40.883", "Si 0.433 4.986 38.231", "Ti 2.710 0.396 45.803", "Si 0.400 1.162 45.160", "Ti 5.790 1.936 45.805", "Si 3.481 2.709 45.160", "Ti 4.252 5.016 45.806", "Si 1.941 5.785 45.165", "Ti 1.171 3.476 45.803", "Si 6.561 4.243 45.169", "Ti 7.329 6.555 45.806", "Si 5.020 7.327 45.169", "Ti 0.401 1.166 49.816", "Si 2.710 0.396 50.507", "Si 1.171 7.326 47.814", "Si 1.941 1.936 47.817", "Ti 4.250 1.166 52.649", "Si 1.941 1.936 52.151", "Si 2.711 0.397 54.654", "Si 3.480 2.706 54.655", "Ti 3.481 2.706 49.816", "Si 5.790 1.936 50.507", "Si 4.251 1.166 47.815", "Si 5.020 3.476 47.819", "Ti 7.330 2.706 52.649", "Si 5.020 3.476 52.151", "Si 5.790 1.936 54.654", "Si 6.560 4.246 54.655", "Ti 1.941 5.786 49.816", "Si 4.250 5.016 50.507", "Si 2.710 4.246 47.814", "Si 3.480 6.557 47.819", "Ti 5.790 5.786 52.649", "Si 3.481 6.556 52.150", "Si 4.250 5.016 54.654", "Si 5.020 7.326 54.655", "Ti 6.560 4.246 49.818", "Si 1.171 3.476 50.507", "Si 7.330 2.706 47.815", "Si 0.401 5.015 47.819", "Ti 2.710 4.246 52.649", "Si 0.401 5.016 52.150", "Si 1.171 3.476 54.654", "Si 1.941 5.786 54.655", "Ti 5.021 7.326 49.818", "Si 7.330 6.556 50.507", "Si 5.790 5.786 47.816", "Si 6.561 0.396 47.819", "Ti 1.171 7.326 52.649", "Si 6.560 0.396 52.151", "Si 7.330 6.556 54.654", "Si 0.401 1.166 54.655"], "doped": ["Si 3.557 3.854 7.828", "Si 3.905 5.779 9.114", "Si 5.826 1.938 10.476", "Si 5.795 3.865 11.837", "Si 0.023 0.022 13.198", "Si 0.030 1.948 14.561", "Si 1.956 5.805 15.922", "Si 1.961 0.032 17.285", "Si 3.558 0.004 7.828", "Si 3.905 1.929 9.114", "Si 5.826 5.787 10.476", "Si 5.795 0.015 11.837", "Si 0.023 3.871 13.198", "Si 0.030 5.798 14.560", "Si 1.956 1.955 15.923", "Si 1.961 3.882 17.284", "Si 7.406 3.855 7.832", "Si 0.056 5.780 9.117", "Si 1.978 1.938 10.476", "Si 1.947 3.865 11.837", "Si 3.873 0.022 13.199", "Si 3.880 1.949 14.561", "Si 5.806 5.805 15.923", "Si 5.810 0.032 17.286", "Si 7.405 0.005 7.832", "Si 0.055 1.930 9.117", "Si 1.978 5.788 10.476", "Si 1.947 0.015 11.837", "Si 3.873 3.871 13.199", "Si 3.880 5.798 14.561", "Si 5.806 1.955 15.924", "Si 5.810 3.882 17.286", "H 2.084 3.853 7.625", "H 4.124 3.854 6.455", "H 2.085 0.004 7.624", "H 4.125 0.004 6.456", "H 0.270 3.855 6.459", "H 5.932 3.857 7.633", "H 5.931 0.006 7.634", "H 0.269 0.005 6.458", "Si 3.886 3.889 18.648", "Si 3.891 5.815 20.011", "Si 5.818 1.973 21.369", "Si 5.822 3.898 22.733", "Si 0.046 0.058 24.097", "Si 0.051 1.982 25.464", "Si 1.981 5.844 26.803", "Si 1.983 7.758 28.176", "Si 3.897 3.933 29.543", "Si 3.886 0.039 18.648", "Si 3.890 1.966 20.010", "Si 5.818 5.822 21.372", "Si 5.823 0.052 22.731", "Si 0.046 3.905 24.099", "Si 0.047 5.835 25.458", "Si 1.980 1.989 26.822", "Si 1.989 3.929 28.164", "Si 3.895 0.070 29.554", "Si 0.038 3.889 18.648", "Si 0.043 5.815 20.011", "Si 1.968 1.973 21.375", "Si 1.972 3.899 22.739", "Si 3.903 0.058 24.096", "Si 3.906 1.982 25.463", "Si 5.830 5.840 26.834", "Si 5.832 0.068 28.202", "Si 0.083 3.928 29.539", "Si 0.038 0.039 18.648", "Si 0.043 1.966 20.010", "Si 1.968 5.822 21.375", "Si 1.973 0.050 22.738", "Si 3.902 3.904 24.099", "Si 3.912 5.834 25.457", "Si 5.829 1.988 26.832", "Si 5.837 3.915 28.197", "Si 0.072 0.066 29.552", "Si 3.907 5.849 30.926", "Si 5.849 2.029 32.170", "Si 5.829 3.884 33.602", "Si 7.746 7.822 34.991", "Si 0.023 1.993 36.388", "Si 3.393 6.568 38.179", "Si 3.883 2.010 30.896", "Si 5.839 5.853 32.283", "Si 5.883 0.153 33.546", "Si 7.700 3.921 35.034", "Ga 7.070 5.929 36.287", "Si 1.938 1.917 37.762", "Si 0.067 5.841 30.920", "Si 1.999 2.005 32.332", "Si 1.962 3.950 33.704", "Si 4.020 0.105 34.959", "Si 3.873 1.990 36.400", "Si 6.466 0.511 38.068", "Si 0.110 2.005 30.895", "Si 1.984 5.849 32.298", "Si 2.021 7.755 33.689", "Si 3.934 3.920 35.027", "Si 4.505 5.855 36.237", "Si 5.070 3.360 38.189", "Ti 1.126 7.294 38.932", "Ti 6.543 0.372 42.933", "Si 1.155 7.304 43.548", "Si 7.308 6.537 40.861", "Si 0.386 1.140 40.912", "Ti 4.187 1.193 38.934", "Ti 1.928 1.916 42.960", "Si 4.243 1.153 43.552", "Si 2.681 0.385 40.904", "Si 3.469 2.689 40.917", "Ti 2.710 4.237 38.967", "Ti 0.375 5.001 42.923", "Si 2.696 4.236 43.546", "Si 1.171 3.445 40.912", "Si 1.921 5.770 40.901", "Ti 7.361 2.628 38.943", "Ti 5.010 3.469 42.935", "Si 7.313 2.690 43.550", "Si 5.774 1.915 40.899", "Si 6.538 4.220 40.872", "Ti 5.742 5.784 38.763", "Ti 3.476 6.543 42.928", "Si 5.776 5.772 43.560", "Si 4.237 4.999 40.876", "Si 5.005 7.310 40.869", "Si 0.399 4.933 38.325", "Ti 2.701 0.385 45.797", "Si 0.390 1.150 45.152", "Ti 5.781 1.926 45.800", "Si 3.472 2.698 45.152", "Ti 4.241 5.005 45.800", "Si 1.930 5.773 45.156", "Ti 1.161 3.464 45.796", "Si 6.550 4.233 45.159", "Ti 7.320 6.544 45.800", "Si 5.010 7.315 45.161", "Ti 0.396 1.161 49.813", "Si 2.706 0.392 50.503", "Si 1.164 7.317 47.809", "Si 1.934 1.928 47.812", "Ti 4.250 1.166 52.649", "Si 1.940 1.935 52.147", "Si 2.711 0.397 54.654", "Si 3.480 2.706 54.655", "Ti 3.476 2.701 49.813", "Si 5.786 1.932 50.503", "Si 4.244 1.158 47.809", "Si 5.013 3.468 47.814", "Ti 7.330 2.706 52.649", "Si 5.020 3.475 52.147", "Si 5.790 1.936 54.654", "Si 6.560 4.246 54.655", "Ti 1.937 5.780 49.813", "Si 4.247 5.012 50.503", "Si 2.704 4.238 47.809", "Si 3.473 6.548 47.813", "Ti 5.790 5.786 52.649", "Si 3.480 6.555 52.146", "Si 4.250 5.016 54.654", "Si 5.020 7.326 54.655", "Ti 6.556 4.240 49.814", "Si 1.167 3.472 50.503", "Si 7.323 2.697 47.810", "Si 0.394 5.006 47.813", "Ti 2.710 4.246 52.649", "Si 0.400 5.015 52.147", "Si 1.171 3.476 54.654", "Si 1.941 5.786 54.655", "Ti 5.016 7.320 49.814", "Si 7.326 6.552 50.503", "Si 5.783 5.777 47.810", "Si 6.553 0.388 47.814", "Ti 1.171 7.326 52.649", "Si 6.560 0.396 52.147", "Si 7.330 6.556 54.654", "Si 0.401 1.166 54.655"]}, "notes_on_the_results": {"warnings": ["In r²SCAN a site in the first atomic layer of C49-TiSi₂ is only 0.04 eV over the interface's lowest and gives a shift of −0.05 eV, so the shift hangs on which is taken.", "On some of the other sites r²SCAN's Fermi level reaches a band edge, which limits their shifts.", "In r²SCAN the fit leaves C49-TiSi₂ under a mean pressure of 8.3 GPa, which can move a misfitting dopant's energy there by tenths of an eV from a relaxed film's."]}, "run_times": ["r²SCAN relaxation in our DFT code, 37 runs (176 to 352 atoms): 168 to 658 s each on 16 vCPUs (AMD EPYC).", "search of the dopant's sites with the learned potential PET-MAD (176 atoms): 885 s on 16 vCPUs (AMD EPYC).", "r²SCAN single point in our DFT code, 28 runs (2 to 352 atoms): 3 to 577 s each on 16 vCPUs (AMD EPYC, Intel Xeon).", "HSE06 single point in our DFT code, 6 runs (176 atoms): 501 to 851 s each on 60 vCPUs (Intel Xeon).", "HSE06 single point in our DFT code, 6 runs (176 atoms): 275 to 384 s each on 32 vCPUs (AMD EPYC).", "r²SCAN single point in our DFT code, 3 runs (352 atoms): 375 to 409 s each on 32 vCPUs (AMD EPYC).", "r²SCAN band edges of a bulk crystal in our DFT code, 2 runs (2 atoms): 5 s each on 16 vCPUs (AMD EPYC).", "HSE06 band edges of a bulk crystal in our DFT code (2 atoms): 7 s on 16 vCPUs (AMD EPYC)."]}